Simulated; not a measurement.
{"formula": "Sr2RuRhSi2", "space_group": "P-4m2", "property": "magnetic moments under pressure", "method": {"name": "r²SCAN, from cells of slightly less and more volume with the shape and atoms relaxed, at 0 K", "program": "dft", "known_error": "In our tests of r²SCAN on three strongly magnetic metals, the net moment's fall with pressure was within 12% of the measured one in two of them, but three times too small in YFe₂, and in 29 crystals whose d ln m/d ln V was 1 or more, another meta-GGA found no magnetic order in half, and typically differed by a factor of two in the rest."}, "caution": "Some of these results are doubtful; see the notes after them.", "structure": {"cell": {"a": 4.175, "c": 8.55}, "sites": [["Sr", "2g", 0, 0.5, 0.2993], ["Ru", "1a", 0, 0, 0], ["Rh", "1b", 0.5, 0.5, 0], ["Si", "2g", 0, 0.5, 0.8684]], "relaxed_in": "r²SCAN", "starting_structure": "a calculated one from the Open Quantum Materials Database"}, "values": {"log_moment_slope_with_log_volume": null, "hydrostatic_bulk_modulus_GPa": null}, "ground_state": {"method": "r²SCAN", "program": "dft", "energy_above_hull_meV_per_atom": 0, "magnetic_order": "ferromagnetic"}, "notes_on_the_results": {"notes": ["With 2% less and more volume (steps of 0.02 in ln V), and the shape and atoms relaxed, in the same magnetic order, the pressure changes by +0.48 and −0.45 GPa, which is a bulk modulus of 23.4 GPa. Each 1% of volume changes a by 0.05% and c by 0.90%. Since layers, chains and molecules are too easily squeezed without dispersion forces, that modulus can't be trusted, and nor can a slope per GPa, so neither counts as a result.", "The integral of the spin density's size, which is 0.12 μB per atom, changes by +2.02% when squeezed and by −3.42% when stretched. Those make no single slope, as where the spin state changes. The squeezed side alone gives a d ln m/d ln V of −1.01 and the stretched side −1.71, and neither counts as a result.", "The remaining notes are on the crystal's structure and ground state.", "DFT often gives a metal weak moments that the real one lacks, so this one's may not be real."]}, "run_times": {"this_property": ["r²SCAN relaxation in a fixed cell, 5 runs (6 atoms, 576 k-points, spin-polarised): from 12 s (1 step) to 30 s (4 steps) on 16 vCPUs (AMD EPYC), summing to 1.9 min."]}}